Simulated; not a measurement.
{"formula": "Ba6Ag5Ge", "space_group": "Immm", "property": "plasma frequency and Fermi velocity", "method": {"name": "r²SCAN", "program": "The DFT code and BoltzTraP2 26.3.1", "known_error": "In our tests on 28 metals, its plasma frequencies missed the measured ones by 13% in the median and were mostly too high, most of all in the magnets Fe and FeSn, at 1.7 and 2.6 times the measured."}, "notes": ["BoltzTraP2 interpolated the bands from 1634 irreducible k-points. The sums over the Fermi surface are at 300 K, without spin–orbit coupling. The plasma frequency is Drude's, unscreened. All electrons are taken to have one mean free path λ, which isn't calculated. Correlations that make electrons heavier are left out."], "values": {"plasma_frequency_eV": 2.68, "rms_fermi_velocity_1e5_m_per_s": 3.51, "resistivity_times_mean_free_path_1e-16_ohm_m2": 26.0, "lowest_plasma_frequency_eV": 2.39, "highest_plasma_frequency_eV": 2.93, "resistivity_times_mean_free_path_along_best_axis_1e-16_ohm_m2": 22.2, "resistivity_times_mean_free_path_along_worst_axis_1e-16_ohm_m2": 32.9}, "structure": {"cell": {"a": 5.736, "b": 8.209, "c": 17.246}, "sites": [["Ba", "4g", 0, 0.2604, 0], ["Ba", "8l", 0, 0.2447, 0.3384], ["Ag", "2b", 0, 0.5, 0.5], ["Ag", "4i", 0, 0, 0.1669], ["Ag", "4j", 0.5, 0, 0.3264], ["Ge", "2c", 0.5, 0.5, 0]], "relaxed_in": "r²SCAN", "starting_structure": "a calculated one from the Alexandria database"}, "ground_state": {"method": "r²SCAN", "program": "dft", "energy_above_hull_meV_per_atom": 59, "magnetic_order": "none"}, "notes_on_the_results": {"notes": ["The plasma frequency is 2.93 eV along a, 2.68 along b and 2.39 along c, with a root mean square of 2.68. On their own k-mesh, these sums have 0.75 states per eV and atom at the Fermi level.", "The resistivity times λ is 22.2 × 10⁻¹⁶ Ω m² along a, 25.0 along b and 32.9 along c, with a harmonic mean of 26.0."]}, "run_times": {"this_property": ["r²SCAN single point with band energies, 10 runs (12 atoms, 135 k-points): from 10 s (bands at 42 k-points) to 56 s (bands at 817 k-points) on 16 vCPUs (AMD EPYC), summing to 6.6 min.", "BoltzTraP2, band interpolation and Boltzmann transport, 5 runs (12 atoms): from 3 s (6 bands, 42 irreducible k-points) to 15 s (7 bands, 1,634 irreducible k-points) on 4 vCPUs (AMD EPYC), summing to 29 s.", "Together these used 1.8 vCPU-hours."]}}